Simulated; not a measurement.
{"formula": "BaCaAu2Zn2", "space_group": "P-3m1", "property": "Mössbauer parameters", "of": {"nucleus": "197Au"}, "method": {"name": "r²SCAN", "program": "dft", "known_error": "Those of linear gold(I) were 11 to 38% too small, and those of square-planar gold(III) up to 1.9 mm/s off, most of all where the measured one is near zero."}, "notes": ["Spin–orbit coupling is left out, which can move the gradients at and beside Au. In our tests it moved some heavy elements' by next to nothing, and Bi's in Bi₂Se₃ by over half.", "The line was fitted to shifts from −1.47 to +2.45 mm/s, so one outside that range may be further off."], "structure": {"cell": {"a": 4.59, "c": 8.099}, "sites": [["Ba", "1a", 0, 0, 0], ["Ca", "1b", 0, 0, 0.5], ["Au", "2d", "1/3", "2/3", 0.2946], ["Zn", "2d", "1/3", "2/3", 0.7033]], "relaxed_in": "r²SCAN", "starting_structure": "a calculated one from the Alexandria database"}, "values": {"sites": {"Au": {"isomer_shift_mm_per_s": null, "quadrupole_splitting_mm_per_s": 2.24, "Vzz_1e21_V_per_m2": 21.1, "asymmetry": 0, "Vzz_axis": "along c"}}}, "ground_state": {"method": "r²SCAN", "program": "dft", "energy_above_hull_meV_per_atom": 1, "magnetic_order": "none"}, "notes_on_the_results": {"notes": ["The parameters are for atoms at rest. Velocities are for the γ ray of 77.3 keV. The splitting has the sign of eQVzz, for the ground level's tabulated quadrupole moment Q of +547 mb (Stone, IAEA, INDC(NDS)-0833, 2021).", "At Au the isomer shift comes out as +5.70 mm/s.", "By Löwdin's projections in the DFT code, Au's d orbitals hold 9.73 electrons, and dxy + dx²−y² − (dxz + dyz)/2 − dz² is −0.02, with z along the axis of Vzz. These counts move charge from anions to cations, so they compare only between sites with like neighbours, and to about 0.03 electron. A positive imbalance makes Vzz more positive, but uneven p orbitals, which aren't counted, often outweigh it.", "The isomer shift is against a source in Pt, from the density at the nucleus by a straight line that is fitted to the measured shifts of 12 sites. It misses those by nearly a fifth of their range, so the shift isn't given as a value."]}, "run_times": {"this_property": ["r²SCAN single point with electric field gradients (6 atoms, 3,240 k-points): 63 s on 4 vCPUs (Intel Xeon).", "r²SCAN single point with electric field gradients on a coarser k-mesh as a check (6 atoms, 1,536 k-points): 22 s on 4 vCPUs (Intel Xeon).", "r²SCAN single point (6 atoms, 726 k-points): 18 s on 4 vCPUs (AMD EPYC).", "Together these used 6.9 vCPU-minutes."]}}